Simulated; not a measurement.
{"material": "ZnO with Mg on 25% of the cation sites, with the dopants filling whole columns along c, stress-free", "wanted": "its permittivity, stiffness and piezoelectric constants", "series": ["ZnO with 12 Mg on cation sites, in a cell of 48 formula units, stress-free: the dopants' arrangement changes", "ZnO with n Mg on cation sites, in a cell of 48 formula units, with the dopants filling whole columns along c, stress-free: the number n changes"], "method": "Plane-wave PAW DFT in our DFT code, at 0 K, in a neutral periodic cell of 48 formula units, Zn36Mg12O48, with a smooth cutoff centred at 570 eV (510 in HSE06). Structures were searched with the learned potential PET-MAD, and relaxed on the forces of r²SCAN+rVV10. The cell's a and c are relaxed, and it keeps its hexagonal shape. Values in r²SCAN, PBEsol, LDA and HSE06 are each relaxed again in that functional, on its own lattice. Gaps are between the last filled and the first empty level on four k-points that include Γ, after a search for lower electronic states. Optical permittivities and Born charges are by perturbation theory, on k-points that our DFT code refines. The ions' harmonic response, the stiffness and the Berry phases are by finite differences on a shifted 2×2×2 k-mesh, and in HSE06 on those four points.", "definitions": "Permittivities are relative and at fixed strain, stiffnesses are at fixed field, and piezoelectric constants are the proper ones. All are those of one domain, with no part from moving walls, hopping defects or a change of phase. Axis 3 is c, from a cation to the anion that it bonds along c, and the tensors are averaged about it. d33f = e33/C33 and e31f = e31 − e33·C13/C33 are a clamped film's, kt² = e33²/(e33² + ε₀·ε33·C33), and the sound speed is the longitudinal one at open circuit. The effective polar frequency is that at which one vibration with all the Born charges' strength would give the ions' part of the permittivity. The shifts are means along axis 3, for a field or a strain along it, and linearity is tested only there. Coordinations are Hoppe's effective ones.", "known_errors": ["Mean errors of r²SCAN+rVV10 against measurements at room temperature, with marks that were set beforehand: undoped wurtzites' stiffness, 5% on 15 values (mark 10%); undoped wurtzites' piezoelectric constants, 17% on 6 values (mark 20%); undoped wurtzites' static permittivity, 8% on 5 values (mark 15%); d33 in wurtzite alloys other than AlScN, 57% on 4 values (mark 30%), which misses; their gain in d33, 37% on 6 changes with doping (mark 50%); wurtzites' optical permittivity, 12% on 11 values (mark 10%) and 37% on 5 changes with doping (mark 50%), which misses.", "For ZnO and its alloys alone, the sizes were off by these amounts: static permittivity +12 to +18% (2 values); constants e +9 to +43% (3 values); constants d +71 to +122% (2 values); stiffness −19 to +14% (5 values); optical permittivity +13 to +20% (7 values).", "Most alloys' measured values are films' or resonators', and laboratories differ by up to about half, so that error may not all be the method's. Strained films, GaN's piezoelectric constants and hosts other than AlN, GaN and ZnO weren't checked against measurements.", "Against denser k-meshes, in three alloys, the semilocal permittivities, stiffnesses and e33 moved by 0.2% at most, and the shears' e by under 2%.", "In 8 polar cells VASP, along our DFT code's patterns of shifts, differed on average by 12.6% in the ions' part of ε33, 1.2% in e33 and 0.3% in C33.", "In 12 nitride alloys, the standard deviation between two or three quasi-random arrangements was 0 to 8% in e33, 1 to 12% in d33f and 0 to 5% in ε33."], "phases": {"wurtzite": {"static_permittivity_33": {"r²SCAN+rVV10": 8.46, "r²SCAN": 8.57, "PBEsol": 9.34, "LDA": 8.77, "HSE06": 8.25}, "static_permittivity_11": {"r²SCAN+rVV10": 7.58, "r²SCAN": 7.66, "PBEsol": 8.39, "LDA": 7.93, "HSE06": 7.3}, "optical_permittivity_33": {"r²SCAN+rVV10": 3.88, "r²SCAN": 3.85, "PBEsol": 4.4, "LDA": 4.29, "HSE06": 3.48}, "optical_permittivity_11": {"r²SCAN+rVV10": 3.81, "r²SCAN": 3.77, "PBEsol": 4.31, "LDA": 4.2, "HSE06": 3.42}, "e33_C_per_m2": {"r²SCAN+rVV10": 1.39, "r²SCAN": 1.34, "PBEsol": 1.32, "LDA": 1.39, "HSE06": 1.26}, "e31_C_per_m2": {"r²SCAN+rVV10": -0.65, "r²SCAN": -0.62, "PBEsol": -0.63, "LDA": -0.67, "HSE06": -0.57}, "e15_C_per_m2": {"r²SCAN+rVV10": -0.5, "r²SCAN": -0.47, "PBEsol": -0.48, "LDA": -0.51, "HSE06": -0.43}, "d33_pm_per_V": {"r²SCAN+rVV10": 14.0, "r²SCAN": 12.9, "PBEsol": 13.4, "LDA": 13.4, "HSE06": 11.4}, "d31_pm_per_V": {"r²SCAN+rVV10": -6.6, "r²SCAN": -6.1, "PBEsol": -6.4, "LDA": -6.4, "HSE06": -5.3}, "d15_pm_per_V": {"r²SCAN+rVV10": -12.3, "r²SCAN": -11.3, "PBEsol": -12.3, "LDA": -12.6, "HSE06": -9.5}, "d33f_pm_per_V": {"r²SCAN+rVV10": 6.79, "r²SCAN": 6.54, "PBEsol": 6.67, "LDA": 6.44, "HSE06": 6.15}, "e31f_C_per_m2": {"r²SCAN+rVV10": -1.41, "r²SCAN": -1.32, "PBEsol": -1.32, "LDA": -1.42, "HSE06": -1.19}, "thickness_coupling_kt2_percent": {"r²SCAN+rVV10": 11.2, "r²SCAN": 10.3, "PBEsol": 9.6, "LDA": 10.3, "HSE06": 9.6}, "C33_GPa": {"r²SCAN+rVV10": 205, "r²SCAN": 204, "PBEsol": 198, "LDA": 216, "HSE06": 204}, "C11_GPa": {"r²SCAN+rVV10": 209, "r²SCAN": 207, "PBEsol": 199, "LDA": 215, "HSE06": 210}, "C12_GPa": {"r²SCAN+rVV10": 126, "r²SCAN": 122, "PBEsol": 117, "LDA": 131, "HSE06": 116}, "C13_GPa": {"r²SCAN+rVV10": 112, "r²SCAN": 107, "PBEsol": 104, "LDA": 116, "HSE06": 101}, "C44_GPa": {"r²SCAN+rVV10": 41, "r²SCAN": 42, "PBEsol": 39, "LDA": 41, "HSE06": 46}, "sound_speed_along_c_km_per_s": {"r²SCAN+rVV10": 6.77, "r²SCAN": 6.75, "PBEsol": 6.62, "LDA": 6.81, "HSE06": 6.75}, "gap_eV": {"r²SCAN+rVV10": 1.8, "r²SCAN": 1.84, "PBEsol": 1.27, "LDA": 1.37, "HSE06": 3.08}, "lattice_constants_A": {"r²SCAN+rVV10": [3.235, 5.169], "r²SCAN": [3.244, 5.184], "PBEsol": [3.241, 5.189], "LDA": [3.2, 5.128], "HSE06": [3.254, 5.193]}, "what_explains_them_in_r²SCAN+rVV10": {"c_over_a": 1.598, "mean_u": 0.3821, "least_and_most_buckling_of_a_column_A": [0.6, 0.62], "volume_per_cation_site_A3": 23.43, "density_g_per_cm3": 5.041, "by_element": {"Zn": {"coordination": 4.0, "bond_A": 1.969, "bader_charge_e": 1.28, "born_charge_11_33_e": [2.03, 2.09], "shift_against_O_pm_per_MV_per_cm": 0.3, "shift_against_O_pm_per_percent_of_strain": 1.39}, "Mg": {"coordination": 4.0, "bond_A": 1.961, "bader_charge_e": 1.73, "born_charge_11_33_e": [1.91, 1.94], "shift_against_O_pm_per_MV_per_cm": 0.24, "shift_against_O_pm_per_percent_of_strain": 1.32}, "O": {"coordination": 4.0, "bond_A": 1.967, "bader_charge_e": -1.39, "born_charge_11_33_e": [-2.0, -2.05]}}, "effective_polar_frequency_11_33_per_cm": [433, 402], "ions'_part_of_the_permittivity_33": {"linear": 4.58, "between fields of ±1 MV/cm": 4.58}, "with_the_ions_clamped": {"e33_C_per_m2": -0.54, "C33_GPa": 299}, "ions'_part_of_e33_C_per_m2": {"linear": 1.93, "between strains of ±0.5%": 1.93}}}}, "changes": {"from": "ZnO with Mg on 25% of the cation sites, stress-free", "the wurtzite phase's static permittivity along c": {"r²SCAN+rVV10": -0.04, "r²SCAN": -0.04, "PBEsol": -0.05, "LDA": -0.04, "HSE06": -0.04, "methods_agree_on_the_sign": "too close to tell"}, "the wurtzite phase's e33, in C/m²": {"r²SCAN+rVV10": -0.02, "r²SCAN": -0.01, "PBEsol": -0.02, "LDA": -0.01, "HSE06": -0.01, "methods_agree_on_the_sign": "too close to tell"}, "the wurtzite phase's d33 with its plane clamped, in pm/V": {"r²SCAN+rVV10": -0.11, "r²SCAN": -0.09, "PBEsol": -0.12, "LDA": -0.09, "HSE06": -0.09, "methods_agree_on_the_sign": "yes"}, "the wurtzite phase's thickness coupling kt², in %": {"r²SCAN+rVV10": -0.2, "r²SCAN": -0.2, "PBEsol": -0.3, "LDA": -0.2, "HSE06": -0.1, "methods_agree_on_the_sign": "too close to tell"}, "the wurtzite phase's C33, in GPa": {"r²SCAN+rVV10": 1, "r²SCAN": 1, "PBEsol": 1, "LDA": 1, "HSE06": 0, "methods_agree_on_the_sign": "too close to tell"}}, "r²SCAN+rVV10_structure_of_the_wurtzite_phase": {"cell_A": [[9.705, 0.0, 0.0], [0.0, 11.207, 0.0], [0.0, 0.0, 10.338]], "fractional_positions": {"Zn": "0.9997 0.9997 0.9990; 0.1665 0.2506 0.9991; 0.9999 0.1671 0.2492; 0.1679 0.4179 0.2499; 0.9997 0.9997 0.4990; 0.1665 0.2506 0.4991; 0.9999 0.1671 0.7492; 0.1679 0.4179 0.7499; 0.9998 0.4994 0.0002; 0.1661 0.7508 0.9997; 0.0004 0.6674 0.2488; 0.1657 0.9172 0.2502; 0.9998 0.4994 0.5002; 0.1661 0.7508 0.4997; 0.0004 0.6674 0.7488; 0.1657 0.9172 0.7502; 0.5001 0.2502 0.0000; 0.3337 0.1665 0.2503; 0.5001 0.2502 0.5000; 0.3337 0.1665 0.7503; 0.4998 0.7503 0.0011; 0.5000 0.9158 0.2500; 0.4998 0.7503 0.5011; 0.5000 0.9158 0.7500; 0.6667 0.9991 0.9990; 0.8331 0.2493 0.0004; 0.6669 0.1653 0.2490; 0.6667 0.9991 0.4990; 0.8331 0.2493 0.5004; 0.6669 0.1653 0.7490; 0.6665 0.4993 0.0027; 0.8334 0.7496 0.0001; 0.8342 0.9164 0.2490; 0.6665 0.4993 0.5027; 0.8334 0.7496 0.5001; 0.8342 0.9164 0.7490", "Mg": "0.3333 0.0003 0.9999; 0.5004 0.4158 0.2505; 0.3333 0.0003 0.4999; 0.5004 0.4158 0.7505; 0.3329 0.5002 0.0018; 0.3320 0.6681 0.2506; 0.3329 0.5002 0.5018; 0.3320 0.6681 0.7506; 0.8338 0.4166 0.2498; 0.8338 0.4166 0.7498; 0.6670 0.6670 0.2496; 0.6670 0.6670 0.7496", "O": "0.9999 0.0006 0.1901; 0.1670 0.2506 0.1908; 0.0000 0.1666 0.4404; 0.1674 0.4174 0.4414; 0.9999 0.0006 0.6901; 0.1670 0.2506 0.6907; 0.0000 0.1666 0.9404; 0.1674 0.4174 0.9414; 0.9998 0.4999 0.1914; 0.1668 0.7507 0.1909; 0.0000 0.6664 0.4404; 0.1673 0.9174 0.4410; 0.9998 0.4999 0.6914; 0.1668 0.7507 0.6909; 0.0000 0.6664 0.9405; 0.1673 0.9174 0.9410; 0.3333 0.9998 0.1902; 0.5004 0.2500 0.1913; 0.3333 0.1662 0.4413; 0.4988 0.4173 0.4413; 0.3333 0.9998 0.6902; 0.5004 0.2500 0.6913; 0.3333 0.1662 0.9413; 0.4988 0.4173 0.9413; 0.3353 0.5014 0.1921; 0.4998 0.7489 0.1923; 0.3329 0.6660 0.4411; 0.4990 0.9168 0.4413; 0.3353 0.5014 0.6921; 0.4998 0.7489 0.6923; 0.3329 0.6660 0.9411; 0.4990 0.9168 0.9413; 0.6667 0.9990 0.1903; 0.8331 0.2505 0.1913; 0.6665 0.1661 0.4405; 0.8330 0.4163 0.4405; 0.6667 0.9990 0.6903; 0.8331 0.2505 0.6913; 0.6665 0.1661 0.9405; 0.8330 0.4163 0.9405; 0.6669 0.4999 0.1938; 0.8329 0.7497 0.1910; 0.6664 0.6662 0.4405; 0.8334 0.9162 0.4401; 0.6669 0.4999 0.6938; 0.8329 0.7497 0.6910; 0.6664 0.6662 0.9405; 0.8334 0.9162 0.9401"}}, "run_times": ["one phase's search with PET-MAD, and its r²SCAN+rVV10 relaxations in our DFT code, 2 runs (96 atoms): 110 to 133 s each on 8 vCPUs (AMD EPYC).", "r²SCAN+rVV10 relaxations and responses to fields and strains, for 1 phase, in our DFT code (96 atoms): 8,351 s on 16 vCPUs (AMD EPYC 9755).", "the phases relaxed again in r²SCAN, in our DFT code, with steps from PET-MAD (96 atoms): 43 s on 8 vCPUs (AMD EPYC).", "r²SCAN relaxations and responses to fields and strains, for 1 phase, in our DFT code (96 atoms): 4,765 s on 16 vCPUs (Intel Xeon).", "the phases relaxed again in PBEsol, in our DFT code, with steps from PET-MAD (96 atoms): 44 s on 8 vCPUs (AMD EPYC).", "PBEsol relaxations and responses to fields and strains, for 1 phase, in our DFT code (96 atoms): 4,724 s on 16 vCPUs (Intel Xeon).", "the phases relaxed again in LDA, in our DFT code, with steps from PET-MAD (96 atoms): 40 s on 8 vCPUs (AMD EPYC).", "LDA relaxations and responses to fields and strains, for 1 phase, in our DFT code (96 atoms): 5,018 s on 16 vCPUs (Intel Xeon).", "HSE06 relaxations and responses to fields and strains, for 1 phase, in our DFT code (96 atoms): 20,602 s on 16 vCPUs (Intel Xeon)."]}